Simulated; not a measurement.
{"formula": "MnNiSb", "space_group": "F-43m", "property": "the elastic constants, and the bulk, shear and Young's moduli, in a hybrid", "method": {"name": "small strains in a hybrid, starting from the crystal as relaxed in r²SCAN0", "program": "dft", "run_in": "r²SCAN0", "in_general": "The crystal is strained slightly along each independent direction, in the hybrid that relaxed it and its own magnetic order. Each cell's atoms are relaxed on a coarse k-mesh, and r²SCAN's change of stress on a fine one corrects for that, except in a magnetic or correlated insulator, or where a strain nearly closes r²SCAN's gap. The moduli are Hill's means at 0 K. The DFT code relaxes the crystal and each strained cell's atoms, and gives the stresses. Our own scripts combine them and fit the constants."}, "caution": "Some of these results are doubtful; see the notes after them.", "values": {"bulk_modulus_in_GPa": 106, "shear_modulus_in_GPa": 47, "Young's_modulus_in_GPa": 122}, "structure": {"cell": {"a": 5.918}, "sites": [["Mn", "4a", 0, 0, 0], ["Ni", "4c", 0.25, 0.25, 0.25], ["Sb", "4b", 0.5, 0.5, 0.5]], "relaxed_in": "r²SCAN0", "starting_structure": "a measured one from the Crystallography Open Database"}, "notes_on_the_results": {"notes": ["The DFT code strained the relaxed crystal in r²SCAN0. Its largest moment is 4.25 μB. Its stresses are corrected for a coarse k-mesh by runs of r²SCAN. r²SCAN has next to no gap there, so that correction is rough. With unscreened exchange a metal's shear constants may be further off. HSE06 is poor for d metals. In a magnetic alloy or element, r²SCAN0 has several states of the d orbitals, and one of lower symmetry may lie below this one. In our tests in HSE06 one did in four of eight such metals, by 0.04 to 0.21 eV per atom.", "Elastic constants in GPa (atoms relaxed under strains of about 2%): C₁₁ = 172, C₁₂ = 72.9, C₄₄ = 45.3.", "A polycrystal, by Hill's mean: bulk modulus 106 GPa, shear modulus 46.8 GPa, Young's modulus 122 GPa, Poisson's ratio 0.31.", "With 729 k-points on the coarse mesh in place of 432, the bulk and shear moduli are 107 and 54.6 GPa, and single strains' stiffnesses move by up to 24%.", "Held at the hybrid's lattice and not its own, and with its atoms relaxed, r²SCAN gives a bulk modulus of 103 GPa and a shear modulus of 54.3 GPa."], "on_the_method": {"caveats": ["The DFT code strained the relaxed crystal in r²SCAN0. Its largest moment is 4.25 μB. Its stresses are corrected for a coarse k-mesh by runs of r²SCAN.", "With 729 k-points on the coarse mesh in place of 432, the bulk and shear moduli are 107 and 54.6 GPa, and single strains' stiffnesses move by up to 24%.", "r²SCAN has next to no gap there, so that correction is rough. With unscreened exchange a metal's shear constants may be further off. HSE06 is poor for d metals. In a magnetic alloy or element, r²SCAN0 has several states of the d orbitals, and one of lower symmetry may lie below this one. In our tests in HSE06 one did in four of eight such metals, by 0.04 to 0.21 eV per atom."]}}, "run_times": {"this_calculation": ["r²SCAN relaxation in a fixed cell for the elastic constants, 3 runs (3 atoms, 18×18×18 k-mesh, spin-polarised): from 14 s (1 step) to 4.2 min (4 steps) on 16 vCPUs, summing to 6.3 min.", "r²SCAN0 relaxation in a fixed cell for the elastic constants, 3 runs (3 atoms, 432 k-points, spin-polarised): from 44 s (1 step) to 11 min (4 steps) on 16 vCPUs, summing to 17 min.", "r²SCAN single point for the elastic constants, 6 runs (3 atoms, spin-polarised): from 14 s (432 k-points) to 82 s (18×18×18 k-mesh) on 4 vCPUs, summing to 3.4 min.", "r²SCAN single point for the elastic constants, 2 runs (3 atoms, 18×18×18 k-mesh, spin-polarised): 75 to 78 s each on 16 vCPUs (AMD EPYC).", "r²SCAN0 single point for the elastic constants, 2 runs (3 atoms, 9×9×9 k-mesh, spin-polarised): 5.3 to 5.9 min each on 16 vCPUs.", "Together these used 10 vCPU-hours."]}}